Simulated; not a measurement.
{"formula": "BiIn2Se4I", "space_group": "Pnma", "property": "relaxed structure and formation energy", "method": {"name": "r²SCAN+rVV10", "program": "dft", "known_error": "On crystals of molecules or chains in our tests, it missed measured formation enthalpies by 0.07 eV per atom and volumes by 3% on average. Its competing phases and elements may have used any of our builds. Put on one zero, their energies agreed within 0.13 meV per atom in nine of ten, but about one magnetic run in fifty ended in another state."}, "notes": ["A learned potential took the relaxation's first steps, and DFT finished it. No distortion of lower symmetry was looked for, except any that an order of spins or orbitals brings, so the crystal may be unstable against one.", "The values with spin–orbit coupling rest on a further run, with no atom moved. All the others leave it out. In our tests on four compounds of Pb, formation energies lay 0.12 eV per atom below measured enthalpies on average without the coupling, and 0.03 below with it.", "The hull is built from a list of measured and predicted phases of these elements, in the same method. Most of those were relaxed by a learned potential and then loosely by DFT, which in a few left the potential's cell as it was.", "Without spin–orbit coupling, which lowers free atoms of Tl, Pb, Bi and Po, the cohesive energy is too high.", "A label such as In1 counts that element's sites, in the structure's order.", "Our list of phases has no other structure of this formula, so none was compared.", "Without spin–orbit coupling, the gap in r²SCAN+rVV10 of a compound of Pb, Bi or Po can be far wider than the real one, as it is in PbTe and Bi₂Te₃.", "With spin–orbit coupling a gap in r²SCAN+rVV10 is usually too narrow, so it needn't be nearer the real one than the gap without."], "caution": "Some of these results are doubtful; see the notes after them.", "values": {"formation_energy_eV_per_atom": -0.606, "energy_above_hull_meV_per_atom": 0, "cohesive_energy_eV_per_atom": 3.12, "band_gap_eV": 1.76, "gap_is_direct": false, "least_direct_gap_eV": 1.8, "density_g_per_cm3": 6.19, "volume_Å3_per_atom": 29.55, "magnetic_order": "none", "formation_energy_with_spin_orbit_eV_per_atom": -0.573, "band_gap_with_spin_orbit_eV": 1.4, "least_direct_gap_with_spin_orbit_eV": 1.44, "dimensions_of_bonding": 1, "is_polar": false, "nearest_neighbours_Å": {"In–Se": 2.61, "Bi–Se": 2.72, "In–I": 2.73}, "neighbours": {"Bi": "5 Se (1 at 2.72, 2 at 2.83 and 2 at 3.11 Å) and 2 I at 3.73 Å", "In1": "6 Se at 2.67 to 2.97 Å [InSe₆ octahedron, uneven bonds, angles 82 to 99°]", "In2": "3 Se at 2.61 Å and 1 I at 2.73 Å [InSe₃I tetrahedron, angles 99 to 124°]", "Se1": "3 Bi (1 at 2.72 and 2 at 3.11 Å) and 2 In at 2.97 Å", "Se2 and Se4": "3 In at 2.61 to 2.77 Å", "Se3": "1 In at 2.67 Å and 2 Bi at 2.83 Å", "I": "1 In at 2.73 Å and 2 Bi at 3.73 Å"}, "shortest_distances_of_other_pairs_Å": {"In–In": 3.59}, "lowest_mixture_of_other_formulas": [{"formula": "In2Se3", "space_group": "I4_1/amd", "share_of_atoms": 0.625, "formation_energy_eV_per_atom": -0.674, "structure_is_by_analogy": true}, {"formula": "BiSeI", "space_group": "Pnma", "share_of_atoms": 0.375, "formation_energy_eV_per_atom": -0.492, "structure_is_from": "the Materials Project"}], "energy_above_that_mixture_meV_per_atom": -1}, "structure": {"cell": {"a": 13.706, "b": 4.102, "c": 16.82}, "sites": [["Bi", "4c", 0.0392, 0.25, 0.1116], ["In", "4c", 0.243, 0.25, 0.4981], ["In", "4c", 0.3929, 0.25, 0.8624], ["Se", "4c", 0.1074, 0.25, 0.9601], ["Se", "4c", 0.2204, 0.25, 0.3348], ["Se", "4c", 0.3236, 0.25, 0.6426], ["Se", "4c", 0.3854, 0.25, 0.0176], ["I", "4c", 0.0625, 0.25, 0.7226]], "relaxed_in": "r²SCAN+rVV10", "before_relaxation": {"source": "a calculated one from the Materials Project", "space_group": "Pnma", "cell": {"a": 14.182, "b": 4.191, "c": 17.315}, "sites": [["Bi", "4c", 0.0401, 0.25, 0.1056], ["In", "4c", 0.2412, 0.25, 0.497], ["In", "4c", 0.3909, 0.25, 0.8619], ["Se", "4c", 0.1049, 0.25, 0.9568], ["Se", "4c", 0.2203, 0.25, 0.3374], ["Se", "4c", 0.3249, 0.25, 0.6361], ["Se", "4c", 0.3829, 0.25, 0.0143], ["I", "4c", 0.0553, 0.25, 0.7231]]}}, "notes_on_the_results": {"notes": ["Through its 5 Se and 2 I, Bi shares faces with 2 Bi, edges with 2 Bi and 3 In, and corners with 4 In. Through its 6 Se, In1 shares edges with 3 Bi and 4 In, and corners with 2 Bi. Through its 3 Se and 1 I, In2 shares edges with 2 In, and corners with 2 Bi and 2 In (In–Se–In 103°).", "The strongest bonds, judged by their lengths, form chains, and the shortest contact between those is Bi–I at 3.73 Å.", "The formation energy is relative to rhombohedral Bi, fcc In, trigonal Se and solid I₂.", "The relaxed crystal is itself among the listed phases, one from the Materials Project, and the Materials Project or the COD lists a sample in its space group.", "No moments survive from a start with parallel spins.", "The band gap is indirect, from Γ to a point near k = (0.33, 0, 0). At their nearest, the two edges' k-points lie 0.15 Å⁻¹ apart. The least direct gap lies at a point near k = (0.29, 0, 0.21). Here k is in the reciprocal axes of the conventional cell.", "Its band edges weren't searched for again with spin–orbit coupling, so its gap with that may be too wide."]}, "run_times": {"relaxation_and_ground_state": ["The learned potential PET-MAD, first guess at the structure, which DFT may not use (32 atoms): 15 s on 4 vCPUs (AMD EPYC).", "r²SCAN+rVV10 single point (32 atoms, 10 k-points, spin-polarised): 25 s on 16 vCPUs (Intel Xeon).", "r²SCAN+rVV10 single point (32 atoms, 8 k-points): 41 s on 4 vCPUs (AMD EPYC).", "r²SCAN+rVV10 relaxation (32 atoms, 10 k-points, 10 steps): 45 s on 16 vCPUs (AMD EPYC).", "r²SCAN+rVV10 relaxation (32 atoms, 60 k-points, 2 steps): 4 s on one H100 GPU.", "r²SCAN+rVV10 single point with band energies, 2 runs (32 atoms, 12 k-points): 4 s (bands at 24 k-points) and 4 s (bands at 35 k-points) on one H100 GPU.", "r²SCAN+rVV10 single point with band energies (32 atoms, 12 k-points, bands at 15 k-points): 25 s on 16 vCPUs (AMD EPYC).", "r²SCAN+rVV10+SOC single point with band energies (32 atoms, 8 k-points, bands at 13 k-points): 50 s on 16 vCPUs (AMD EPYC).", "Together these used 42 vCPU-minutes and 11 s of an H100."]}}